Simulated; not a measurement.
{"formula": "PbMgNiO4", "space_group": "Imma", "property": "altermagnetism and spin splitting", "method": {"name": "r²SCAN+U (U = 2.4 eV on Ni)", "program": "dft", "known_error": "Its classing of a given order agreed with a second analysis for all 137 antiferromagnets in our tests, so it is as sure as the calculated order and structure."}, "notes": ["The values leave out spin–orbit coupling.", "The remaining notes are on the crystal's structure and ground state.", "In our tests on oxides of divalent Mn or Ni, the gap in r²SCAN with a U was mostly too narrow, by up to 1.8 eV.", "r²SCAN+U can choose the wrong magnetic order, or give one to a crystal that really has none."], "values": {"is_altermagnet": false, "largest_spin_moment_within_a_sphere_μB": 1.7, "best_other_order_less_best_altermagnet_meV_per_magnetic_atom": -8.5}, "structure": {"cell": {"a": 6.146, "b": 6.424, "c": 8.651}, "sites": [["Pb", "4a", 0, 0, 0], ["Mg", "4e", 0, 0.25, 0.6319], ["Ni", "4c", 0.25, 0.25, 0.25], ["O", "8h", 0, 0.0203, 0.2453], ["O", "8i", 0.244, 0.25, 0.0087]], "relaxed_in": "r²SCAN+U (U = 2.4 eV on Ni)", "starting_structure": "a calculated one from the Alexandria database"}, "ground_state": {"method": "r²SCAN+U", "program": "dft", "energy_above_hull_meV_per_atom": 40, "magnetic_order": "antiferromagnetic"}, "notes_on_the_results": {"notes": ["In the calculated order, spins are parallel out to 3.07 Å, and opposed in all of the Ni–Ni pairs at 5.39 Å and in none at 6.15 Å. The real crystal's pattern can be another.", "It isn't an altermagnet, since a translation takes one spin's atoms to the other's, which makes the two spins' bands the same at every k-point. Of the orders that were searched, the best altermagnet lies 8.5 meV per Ni higher. That compares the best order of each sort on the structure and k-points of the search's rougher runs, and so leaves out what each gains by relaxing."]}}